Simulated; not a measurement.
{"formula": "Cs3GdV2O8", "space_group": "P-3m1", "property": "magnetocrystalline anisotropy and orbital moments", "method": {"name": "r²SCAN with spin–orbit coupling, in the projected form, by second variation, and then self-consistently", "program": "dft", "known_error": "On insulators of Gd and Eu in our tests, the results that passed our checks missed the measured anisotropy by up to 0.4 meV for each such atom. r²SCAN has no unique form for spins that can tilt. On 60 random magnets with small cells, in the DFT code but with older PAW data and coarser k-meshes, the spin–orbit part in its multicollinear form, which we trust less, differed from the projected form's by a median of 21%, and had the other sign for 6."}, "notes": ["These values belong to the calculated collinear order, which may well not be the real one, and another order would have others.", "A half-filled f shell has next to no orbital moment, so its own anisotropy is small. In our tests on gadolinium and on compounds of it and of europium, the results that passed our checks missed the measured anisotropy by up to 0.4 meV for each such atom in insulators, in r²SCAN, and by up to 1.8 in metals, in PBEsol.", "The anisotropy is for 0 K, and includes the dipolar energy. We haven't tested the orbital moments against measurements.", "The remaining notes are on the crystal's structure and ground state.", "In a wide-gap oxide of Ti, V, Nb, Ta, Mo or W, the gap in r²SCAN is typically 0 to 15% below the measured edge of absorption, by our tests.", "r²SCAN can choose the wrong magnetic order, or give one to a crystal that really has none."], "caution": "Some of these results are doubtful; see the notes after them.", "structure": {"cell": {"a": 6.135, "c": 8.337}, "sites": [["Cs", "1a", 0, 0, 0], ["Cs", "2d", "1/3", "2/3", 0.2731], ["Gd", "1b", 0, 0, 0.5], ["V", "2d", "1/3", "2/3", 0.7242], ["O", "2d", "1/3", "2/3", 0.9229], ["O", "6i", 0.1784, 0.8216, 0.6578]], "relaxed_in": "r²SCAN", "starting_structure": "a guess, made by putting other elements into another crystal's structure, and relaxing or resizing it with learned potentials"}, "values": {"anisotropy_constant_MJ_per_m3": -0.018, "anisotropy_energy_meV_per_magnetic_atom": -0.031, "easy_plane_at_right_angles_to": "c", "direction_is_clear_of_the_known_error": false, "spin_magnetisation_T": 0.3, "orbital_moments_μB": {"spins along c": {"Gd": 0.016}, "spins along a": {"Gd": 0.016}}}, "ground_state": {"method": "r²SCAN", "program": "dft", "energy_above_hull_meV_per_atom": 0, "magnetic_order": "ferromagnetic", "kind_of_order_is_decided_in_this_method": false}, "notes_on_the_results": {"notes": ["Spin–orbit coupling is added to the collinear state by second variation, and then self-consistently. In r²SCAN the spin moments within atomic spheres are Gd 6.86 μB. Without spin–orbit coupling, and on a rough k-mesh, the gap is about 3.7 eV. With the coupling, the narrowest in the self-consistent runs is 3.67 eV.", "The spins come out lying in the plane at right angles to c. Along c they cost 0.0311 meV per magnetic atom more, so K = −0.0183 MJ/m³. K is less than semilocal functionals can miss by for half-filled f shells, so which direction is easier isn't settled.", "In meV per magnetic atom, the energy along a less that along c is made of +0.0024 from spin–orbit coupling in second variation, −0.0001 from making it self-consistent and −0.0334 from the dipolar fields between the atoms (without a sample's shape). Half the change in each element's spin–orbit energy is Cs +0.0018, Gd +0.0068, V −0.0107, O −0.0006. That splits what two elements cause together equally between them, and would add up to the first part if second order were exact. Here the shares add up to −0.0028, which is far from it, so they are at best a rough guide to which element causes the anisotropy.", "Orbital moments are means over a site's atoms, projected on orthogonalised (Löwdin) atomic orbitals, in second variation, and positive where parallel to the atom's spin.", "The anisotropy field 2|K|/M would be 0.153 T, but no field, magnetic hardness or energy product is given as a value, since K's sign isn't settled.", "The dipolar part is summed over the spin density of the run without spin–orbit coupling. It leaves out each atom's field on itself, taking an atom to be all the points that lie nearest to it. With touching spheres as the atoms, it would be −0.0332 meV per magnetic atom, in place of −0.0334.", "In its projected form, r²SCAN sees the spin density only along the direction that is being tested, so a tilt of the spins away from that direction has no exchange field.", "The finest k-mesh has 288 points, with a smearing of 0.05 eV. The directions are compared by their free energies at that smearing. The PAW data and the cutoff, of 594 eV, are the defaults of the DFT code.", "The remaining notes are on the crystal's structure and ground state.", "The magnetic order is undecided, since the lowest states are too close to rank with confidence.", "The gap depends on the order: in r²SCAN and on the same k-points, another state, with opposed spins and no net moment, has a gap that is 0.10 eV wider."]}, "run_times": {"this_property": ["r²SCAN single point (14 atoms, 36 k-points, spin-polarised): 5 s on 8 vCPUs (AMD EPYC).", "NumPy and SciPy, dipolar sum over the spin density: 4 s on 8 vCPUs (AMD EPYC).", "r²SCAN single point with force-theorem magnetic anisotropy, continued from the converged state, 2 runs (14 atoms, 36 k-points, spin-polarised): 12 s and 31 s (288-point k-mesh for the non-self-consistent bands) on 8 vCPUs (AMD EPYC).", "r²SCAN+SOC single point, 2 runs (14 atoms, 288 k-points, non-collinear): 43 to 96 s each on 8 vCPUs (AMD EPYC).", "Together these used 25 vCPU-minutes."]}}